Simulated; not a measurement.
{"formula": "YRu4P3", "space_group": "P4/mmm", "property": "plasma frequency and Fermi velocity", "method": {"name": "r²SCAN", "program": "The DFT code and BoltzTraP2 26.3.1", "known_error": "In our tests on 28 metals, its plasma frequencies missed the measured ones by 13% in the median and were mostly too high, most of all in the magnets Fe and FeSn, at 1.7 and 2.6 times the measured."}, "notes": ["BoltzTraP2 interpolated the bands from 405 irreducible k-points. The sums over the Fermi surface are at 300 K, without spin–orbit coupling. The plasma frequency is Drude's, unscreened. All electrons are taken to have one mean free path λ, which isn't calculated. Correlations that make electrons heavier are left out."], "structure": {"cell": {"a": 4.002, "c": 7.506}, "sites": [["Y", "1a", 0, 0, 0], ["Ru", "4i", 0, 0.5, 0.3141], ["P", "1b", 0, 0, 0.5], ["P", "2h", 0.5, 0.5, 0.1669]], "relaxed_in": "r²SCAN", "starting_structure": "a calculated one from the Alexandria database"}, "values": {"plasma_frequency_eV": 4.56, "rms_fermi_velocity_1e5_m_per_s": 4.65, "resistivity_times_mean_free_path_1e-16_ohm_m2": 12.8, "lowest_plasma_frequency_eV": 4.26, "highest_plasma_frequency_eV": 4.71, "resistivity_times_mean_free_path_along_best_axis_1e-16_ohm_m2": 12.3, "resistivity_times_mean_free_path_along_worst_axis_1e-16_ohm_m2": 13.8}, "ground_state": {"method": "r²SCAN", "program": "dft", "energy_above_hull_meV_per_atom": 49, "magnetic_order": "none"}, "notes_on_the_results": {"notes": ["The plasma frequency is 4.71 eV in the ab plane and 4.26 along c, with a root mean square of 4.56. On their own k-mesh, these sums have 0.55 states per eV and atom at the Fermi level.", "The resistivity times λ is 12.3 × 10⁻¹⁶ Ω m² in the ab plane and 13.8 along c, with a harmonic mean of 12.8."]}, "run_times": {"this_property": ["r²SCAN single point with band energies, 2 runs (8 atoms, 384 k-points): 12 s (bands at 72 k-points) and 13 s (bands at 168 k-points) on 4 vCPUs (AMD EPYC).", "r²SCAN single point with band energies, 3 runs (8 atoms, 384 k-points): from 9 s to 10 s (both of those: bands at 320 k-points) on 16 vCPUs (AMD EPYC), summing to 28 s.", "BoltzTraP2, band interpolation and Boltzmann transport, 3 runs (8 atoms, 8 bands): from 7 s (405 irreducible k-points) to 9 s (168 irreducible k-points) on 4 vCPUs (AMD EPYC), summing to 25 s.", "Together these used 11 vCPU-minutes."]}}